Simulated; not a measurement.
{"formula": "BiCuOSe", "space_group": "P4/nmm", "property": "a calculation that gave no result", "of": "the paramagnet's gap, local moments and mass enhancement, from its d electrons' repulsion", "method": {"name": "DFT+DMFT, starting from the crystal as relaxed in r²SCAN", "program": "Quantum ESPRESSO 7.5", "settings": {"double_counting": "fixed", "kelvin": 600, "anion_u": true}, "in_general": "Dynamical mean-field theory solves open d shells' density–density repulsion by quantum Monte Carlo, without magnetic order, spin–orbit coupling or correlations between atoms. It starts from DFT, with a fixed U lowering anions' p levels. U is from linear response (±0.5 eV), and J 70% of the atom's. Gaps are mostly within 1 eV of measurement (Fe₂O₃'s is nearly doubled), γ within about threefold. Some Mott insulators stay metallic. Its bands are r²SCAN's, or PBEsol's if that loop fails, lets a d count run away or loses a high spin. In our tests its gaps on r²SCAN's and PBEsol's bands differed by up to about 0.8 eV, either way. On r²SCAN's its γ was lower in 9 of 10 metals, typically by 15%, and so further below measurement in 8. On r²SCAN's bands over a third of the high-spin oxides of Mn, Fe and Co didn't settle, and so got no values. On PBEsol's, the fluoride MnF₂'s gap is 2 to 4 eV too narrow. Quantum ESPRESSO gives the bands and U. TRIQS gives the orbitals and lattice sums, and w2dynamics the Monte Carlo, which TRIQS repeats. Our own scripts run the loop, fit the self-energy, and derive gaps, masses and γ."}, "notes": ["Its times may leave out other runs that it had begun."], "structure": {"origin_choice": 2, "cell": {"a": 3.916, "c": 9.035}, "sites": [["Bi", "2c", 0.25, 0.25, 0.3612], ["Cu", "2a", 0.75, 0.25, 0], ["O", "2b", 0.75, 0.25, 0.5], ["Se", "2c", 0.25, 0.25, 0.8276]], "relaxed_in": "r²SCAN", "starting_structure": "a calculated one from the Materials Project"}, "notes_on_the_results": {"notes": ["In PBEsol without spin, the d shell of Cu has under 0.25 states in the nearest 1.5 eV of the filled bands or of the empty ones. That is this method's cut-off, so it finds no open shell to correlate."]}, "run_times": {"this_calculation": ["Quantum ESPRESSO, PBEsol ground state with its orbital projections (8 atoms): 14 s on 16 vCPUs (AMD EPYC)."]}}